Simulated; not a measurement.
{"formula": "Cs3Sb2I6Cl3", "space_group": "P-3m1", "property": "Bader charges", "method": {"name": "r²SCAN+rVV10, with Bader's analysis of the density", "program": "our DFT code", "known_error": "In our tests on over 100 crystals, our DFT code's and VASP's mean charges of an element differed by 0.01 e in the median, and by about 0.3 e at most, in perchlorates, where our DFT code's match a calculation with all the electrons."}, "notes": ["A Bader charge is not an oxidation state: in a salt it's usually smaller, and in an alloy it also counts how the atoms share the space.", "Our own script averages the atoms' charges, and gives any maximum of the density on a bond between two like atoms of a non-metal or metalloid to those atoms.", "The values leave out spin–orbit coupling.", "The remaining notes are on the crystal's structure and ground state.", "The gap of a halide in r²SCAN+rVV10 is typically 25 to 35% too narrow, by our tests.", "With spin–orbit coupling a gap in r²SCAN+rVV10 is usually too narrow, so it needn't be nearer the real one than the gap without."], "structure": {"cell": {"a": 8.158, "c": 9.815}, "sites": [["Cs", "1a", 0, 0, 0], ["Cs", "2d", "1/3", "2/3", 0.3024], ["Sb", "2d", "1/3", "2/3", 0.8351], ["I", "6i", 0.1655, 0.8345, 0.6712], ["Cl", "3e", 0.5, 0, 0]], "relaxed_in": "r²SCAN+rVV10", "starting_structure": "a calculated one, made by putting other elements into a structure from the Materials Project or the Crystallography Open Database and relaxing it with the learned potential PET-OMat"}, "values": {"mean_charges_e": {"Cs": 0.86, "Sb": 1.24, "I": -0.49, "Cl": -0.72}, "mean_basin_volumes_Å3": {"Cs": 41.2, "Sb": 21.6, "I": 49.0, "Cl": 34.8}}, "ground_state": {"method": "r²SCAN+rVV10", "program": "our DFT code", "energy_above_hull_meV_per_atom": 16, "magnetic_order": "none"}, "run_times": {"this_property": ["Our DFT code, r²SCAN+rVV10 single point with Bader charges (14 atoms, 100 k-points): 71 s on 4 vCPUs (Intel Xeon)."]}}